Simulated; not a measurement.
{"formula": "IO2", "space_group": "P2_1/c", "property": "relaxed structure and formation energy", "method": {"name": "r²SCAN+rVV10", "program": "our DFT code", "known_error": "On layered crystals in our tests, it missed measured formation enthalpies by 0.08 eV per atom and volumes by 1.9% on average. Its competing phases and elements may have used one too. Put on one zero, their energies agreed within 0.13 meV per atom in nine of ten, but about one magnetic run in fifty ended in another state."}, "notes": ["A learned potential took the relaxation's first steps, and DFT finished it. No distortion of lower symmetry was looked for, except any that an order of spins or orbitals brings, so the crystal may be unstable against one.", "The values with spin–orbit coupling rest on a further run, with no atom moved. All the others leave it out. In our tests on six compounds, our DFT code and VASP differed by 0.01 eV per atom on average in the coupling's effect on the formation energy.", "The hull is built from a list of measured and predicted phases of these elements, in the same method. Most of those were relaxed by a learned potential and then loosely by DFT, which in a few left the potential's cell as it was.", "A label such as I1 counts that element's sites, in the structure's order.", "The formation energy is relative to solid I₂ and O₂ molecules.", "The gap in r²SCAN+rVV10 is typically 20 to 30% too narrow, by our tests."], "structure": {"cell": {"a": 7.663, "b": 6.682, "c": 8.267, "beta": 116.2}, "sites": [["I", "4e", 0.1381, 0.1305, 0.3106], ["I", "4e", 0.3234, 0.7433, 0.1398], ["O", "4e", 0.0588, 0.7428, 0.5067], ["O", "4e", 0.3098, 0.0516, 0.2097], ["O", "4e", 0.3148, 0.0482, 0.5528], ["O", "4e", 0.3199, 0.6492, 0.3415]], "relaxed_in": "r²SCAN+rVV10", "before_relaxation": {"source": "a measured one from the Crystallography Open Database", "space_group": "P2_1/c", "cell": {"a": 7.806, "b": 6.696, "c": 8.333, "beta": 116.68}, "sites": [["I", "4e", 0.1417, 0.1262, 0.3196], ["I", "4e", 0.322, 0.7427, 0.1442], ["O", "4e", 0.0591, 0.743, 0.5102], ["O", "4e", 0.3087, 0.0497, 0.2162], ["O", "4e", 0.3123, 0.0473, 0.5617], ["O", "4e", 0.322, 0.6493, 0.3464]]}}, "values": {"formation_energy_eV_per_atom": -0.257, "energy_above_hull_meV_per_atom": 13, "cohesive_energy_eV_per_atom": 2.64, "band_gap_eV": 1.78, "gap_is_direct": false, "least_direct_gap_eV": 2.15, "density_g_per_cm3": 5.56, "volume_Å3_per_atom": 15.83, "magnetic_order": "none", "formation_energy_with_spin_orbit_eV_per_atom": -0.246, "band_gap_with_spin_orbit_eV": 1.77, "least_direct_gap_with_spin_orbit_eV": 2.13, "dimensions_of_bonding": 2, "is_polar": false, "nearest_neighbours_Å": {"I–O": 1.79}, "neighbours": {"I1": "3 O (1 at 1.92, 1 at 1.94 and 1 at 2.50 Å, the nearest two 94° apart)", "I2": "4 O (2 at 1.79 to 1.83 and 2 at 2.07 to 2.15 Å, the nearest two 96° apart)", "O1": "2 I at 1.83 and 2.50 Å (130° apart)", "O2": "2 I at 1.92 and 2.15 Å (120° apart)", "O3": "2 I at 1.94 and 2.07 Å (122° apart)", "O4": "1 I at 1.79 Å"}, "lowest_mixture_of_other_formulas": [{"formula": "I2O5", "space_group": "P2_1/c", "share_of_atoms": 0.933, "formation_energy_eV_per_atom": -0.289, "structure_is_from": "the Materials Project"}, {"formula": "I2", "share_of_atoms": 0.067}], "energy_above_that_mixture_meV_per_atom": 13}, "measured": ["Measured at 298 K: a = 7.806 Å, b = 6.696 Å, c = 8.333 Å and β = 116.68° (Acta Chemica Scandinavica, 1994; COD 1558551). The relaxed volume is 2.4% smaller. In the measured cell, the relaxed fractional coordinates put every atom within 0.09 Å of its measured place.", "Measured: density 4.97 g/cm³.", "Measured: volume 16.22 Å³/atom (298 K, diffraction)."], "notes_on_the_results": {"notes": ["Through its 3 O, I1 shares corners with 3 I (I–O–I 120 to 130°). Through its 4 O, I2 shares corners with 3 I (I–O–I 120 to 130°).", "The strongest bonds, judged by their lengths, form layers, and the shortest contact between those is O–O at 2.75 Å.", "Learned potentials relaxed some other structures of this formula and put them higher, and DFT didn't calculate them. The nearest is in space group Pbca, and is estimated to lie about 150 meV per atom higher.", "The relaxed crystal is itself among the listed phases, one from the Materials Project, and the Materials Project or the COD lists a sample in its space group.", "No moments survive from a start with parallel spins.", "The band gap is indirect, from the zone-boundary point k = (0.5, 0, 0) to a point near k = (0, 0.4, 0). The least direct gap lies at a point near k = (0, 0.33, 0). Here k is in the reciprocal axes of the conventional cell."]}, "run_times": {"relaxation_and_ground_state": ["Our DFT code, r²SCAN+rVV10 single point (24 atoms, 30 k-points, spin-polarised): 9 s on 16 vCPUs (AMD EPYC).", "Our DFT code, r²SCAN+rVV10 single point (24 atoms, 16 k-points): 12 s on 4 vCPUs (AMD EPYC).", "Our DFT code, r²SCAN+rVV10 relaxation, 2 runs (24 atoms): 15 s (120 k-points, 2 steps) and 18 s (30 k-points, 11 steps) on 16 vCPUs (AMD EPYC).", "Our DFT code, r²SCAN+rVV10 single point with band energies, 2 runs (24 atoms, 30 k-points): 13 s (bands at 26 k-points) and 19 s (bands at 85 k-points) on 16 vCPUs (AMD EPYC).", "Our DFT code, r²SCAN+rVV10+SOC single point with band energies (24 atoms, 16 k-points, bands at 15 k-points): 17 s on 16 vCPUs (AMD EPYC).", "Together these used 25 vCPU-minutes."]}}